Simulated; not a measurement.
{"formula": "Na4MgSi2Se6", "space_group": "C2", "property": "electronic permittivity and Born charges", "method": {"name": "HSE06 perturbation theory, with the ions held, on the structure from r²SCAN", "program": "dft", "known_error": "In our tests of HSE06 on 19 crystals without moments, the electronic permittivity was typically 2% from the measured one, and at worst 35% too low."}, "notes": ["Those differ slightly, which adds to the error of any difference between the runs, and can by itself fail a check.", "The indices and the reflectance, at normal incidence, hold well below the gap and above the vibrations, and the polarisability is by Clausius and Mossotti's relation. A single permittivity is a mean over directions, and the single index and the reflectance follow from the mean electronic permittivity. The principal indices are listed lowest first, and the birefringence is their spread.", "Tensors have x along a and y in the plane of a and b, and a Born tensor is that of the atom at its site's listed position, with a row for each direction of the field. An element's sites are numbered in the structure's order.", "The structure's stability wasn't tested in HSE06.", "The remaining notes are on the crystal's structure and ground state.", "The gap in r²SCAN is typically 20 to 30% too narrow, by our tests."], "structure": {"cell": {"a": 7.655, "b": 11.856, "c": 7.052, "beta": 106.79}, "sites": [["Na", "2a", 0, 0, 0], ["Na", "2a", 0, 0.3125, 0], ["Na", "2a", 0, 0.6369, 0], ["Na", "2b", 0, 0.4664, 0.5], ["Mg", "2b", 0, 0.8257, 0.5], ["Si", "4c", 0.1584, 0.1507, 0.5543], ["Se", "4c", 0.2298, 0.9856, 0.7305], ["Se", "4c", 0.2313, 0.8041, 0.2553], ["Se", "4c", 0.2355, 0.6598, 0.7153]], "relaxed_in": "r²SCAN", "starting_structure": "a calculated one from the Materials Project"}, "values": {"electronic_permittivity": 4.68, "refractive_index": 2.16, "principal_refractive_indices": [2.102, 2.161, 2.225], "birefringence": 0.123, "reflectance_below_the_gap": 0.135, "electronic_polarisability_Å3_per_formula_unit": 40.3, "electronic_permittivity_tensor": [[4.63, 0, -0.09], [0, 4.95, 0], [-0.09, 0, 4.45]], "born_charges_e": [{"site": "Na1", "mean": 1.31, "tensor": [[1.02, 0, 0.01], [0, 1.3, 0], [0.05, 0, 1.61]]}, {"site": "Na2", "mean": 1.33, "tensor": [[1.19, 0, 0], [0, 1.2, 0], [0.07, 0, 1.61]]}, {"site": "Na3", "mean": 1.22, "tensor": [[1.3, 0, -0.02], [0, 0.75, 0], [-0.02, 0, 1.61]]}, {"site": "Na4", "mean": 1.06, "tensor": [[1.3, 0, 0.04], [0, 1.29, 0], [0, 0, 0.58]]}, {"site": "Mg", "mean": 2.21, "tensor": [[2.66, 0, 0.12], [0, 2.67, 0], [-0.06, 0, 1.3]]}, {"site": "Si", "mean": 1.83, "tensor": [[1.51, 0.43, -0.29], [0.32, 2.35, -0.21], [-0.28, 0.01, 1.63]]}, {"site": "Se1", "mean": -1.81, "tensor": [[-1.52, -0.02, -0.23], [-0.09, -2.36, 0.38], [-0.21, 0.38, -1.57]]}, {"site": "Se2", "mean": -1.8, "tensor": [[-1.71, 0.34, -0.01], [0.37, -2.09, 0.47], [0.05, 0.53, -1.59]]}, {"site": "Se3", "mean": -1.78, "tensor": [[-2.01, 0.23, 0.46], [0.21, -1.5, 0.02], [0.42, 0.1, -1.83]]}]}, "ground_state": {"method": "r²SCAN", "program": "dft", "energy_above_hull_meV_per_atom": 0, "magnetic_order": "none"}, "notes_on_the_results": {"notes": ["The field's first k-mesh was too coarse, so HSE06's response is from a finer one."]}, "run_times": {"this_property": ["HSE06 single point (13 atoms, 8 k-points): 13 s on 16 vCPUs (AMD EPYC).", "HSE06 DFPT permittivity and Born charges with their ground state (13 atoms, 8 k-points): 6.7 min on 16 vCPUs (AMD EPYC).", "r²SCAN DFPT permittivity and Born charges with their ground state (13 atoms, 8 k-points): 1.8 min on 4 vCPUs (AMD EPYC).", "r²SCAN DFPT permittivity and Born charges with their ground state (13 atoms, 30 k-points, further k-points of its own for the field's response): 1.7 min on 4 vCPUs (AMD EPYC).", "HSE06 DFPT permittivity and Born charges with their ground state (13 atoms, 36 k-points, further k-points of its own for the field's response): 2.5 min on 32 vCPUs (AMD EPYC).", "Together these used 3.4 vCPU-hours."]}}